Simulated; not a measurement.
{"formula": "SrRu2Al10", "space_group": "Cmcm", "property": "Mössbauer parameters", "of": {"nucleus": "99Ru"}, "method": {"name": "r²SCAN", "program": "dft", "known_error": "In our tests its isomer shifts missed 11 measured ones by 0.06 mm/s on average, of a range of 1.9."}, "notes": ["The parameters are for atoms at rest. Velocities are for the γ ray of 89.4 keV. The coupling is eQVzz, for the excited level's tabulated quadrupole moment Q of +231 mb (Stone, IAEA, INDC(NDS)-0833, 2021).", "The isomer shift is against Ru metal, from the density at the nucleus by a straight line that is fitted to the measured shifts of 11 sites. Four of those are complex ions, which we calculated in salts of our own choice. We haven't compared this nucleus's calculated couplings with measured ones."], "values": {"sites": {"Ru": {"isomer_shift_mm_per_s": -0.35, "quadrupole_coupling_mm_per_s": 0.28, "Vzz_1e21_V_per_m2": 3.57, "asymmetry": 0.67, "Vzz_axis": "at 21° to its shortest bond (to Al)"}}}, "structure": {"cell": {"a": 9.117, "b": 10.307, "c": 9.183}, "sites": [["Sr", "4c", 0, 0.1203, 0.25], ["Ru", "8d", 0.25, 0.25, 0], ["Al", "8e", 0.229, 0, 0], ["Al", "8f", 0, 0.1636, 0.6012], ["Al", "8f", 0, 0.3775, 0.0489], ["Al", "8g", 0.1497, 0.6285, 0.25], ["Al", "8g", 0.2279, 0.3634, 0.25]], "relaxed_in": "r²SCAN", "starting_structure": "a calculated one from the Alexandria database"}, "ground_state": {"method": "r²SCAN", "program": "dft", "energy_above_hull_meV_per_atom": 1, "magnetic_order": "none"}, "notes_on_the_results": {"notes": ["By Löwdin's projections, Ru's d orbitals hold 7.68 electrons, and dxy + dx²−y² − (dxz + dyz)/2 − dz² is +0.04, with z along the axis of Vzz. These counts move charge from anions to cations, so they compare only between sites with like neighbours, and to about 0.03 electron. A positive imbalance makes Vzz more positive, but uneven p orbitals, which aren't counted, often outweigh it."]}, "run_times": {"this_property": ["r²SCAN single point with electric field gradients, 2 runs (26 atoms): 9 s (256 k-points) and 13 s (128 k-points) on 16 vCPUs (AMD EPYC).", "r²SCAN single point (26 atoms, 240 k-points): 21 s on 16 vCPUs (AMD EPYC).", "Together these used 11 vCPU-minutes."]}}